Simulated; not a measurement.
{"material": "amorphous Hf₀.₉Dy₀.₁O₁.₉₅ on 4H-SiC", "family": "amorphous insulators on GaN and silicon carbide", "design": {"channel": "4H-SiC", "host": "Hf", "guest": "Dy", "share": 0.1, "nitrogen": 0}, "what": "one cell of amorphous Hf₀.₉Dy₀.₁O₁.₉₅", "formula": "Dy4Hf31O68", "method": "Quenched from the melt with the learned potential PET-MAD, which also gave the vibrations, and relaxed with its cell in r²SCAN (our DFT code). The gap with vibrations is from one snapshot, so its difference from the gap at rest is noisy. A gap is at Γ. It passes over one filled level for every 20 anions, and up to as many empty ones that are spread over fewer than ten atoms. The optical permittivity is from r²SCAN in VASP.", "check_against_measurements": {"summary": "Barriers for holes were compared with 18 photoemission values from three groups, mostly of simple oxides on GaN. A change of insulator within one group's values was 0.63 eV off, against 1.03 eV for predicting no change, but among the metal oxides alone it was hardly better than predicting no change. Barriers for electrons failed the same check (1.6 eV off, no better than no change), and oxynitrides, the interface's own dipole and the other properties are unchecked.", "properties": {"barrier for holes": {"bar": "missed, with an error in a change of 0.63 eV, where 0.5 was allowed and predicting no change gives 1.03", "least_change_taken_as_resolved": "0.65 eV"}}, "failed": {"barrier for electrons": "an error in a change of 1.63 eV, against a bar of 0.50 and 1.60 for predicting no change"}}, "known_limit": "Against 12 measured cases on GaN and SiC, ten of this method's conduction edges were within about 0.8 eV, as often high as low. MgO's was about 3 eV too low, and that of an oxide of Al and Ti 1.5 eV too high. So a change in the barrier for electrons between insulators was no better than predicting none. Where our DFT code holds a lanthanide's 4f shell in the core, it uses pslibrary's PAW files with an added f projector. That projector was set by agreement with VASP, so a repeat in VASP isn't wholly independent.", "caveats": ["The learned potential treated Dy as Y. DFT has Dy with its 4f shell in the core, so the edges leave out any 4f levels.", "By our own rule, a cell is partly crystallised if its cations' strongest Bragg peak is over half a perfect crystal's. Glassy ones have 0.15 to 0.4 of it, and some lie between.", "The hybrid's gaps of these glasses can miss those of real films by about 2 eV either way. Silica's is 9.9 eV against a measured 8.9 (Afanas'ev and Stesmans, 2000), and MgO's barriers on GaN are 2.3 eV for holes and 0.1 for electrons, against a measured 1.2 and 2.8 (Supardan and colleagues, 2019)."], "quench_ps": 13.8, "partly_crystallised": false, "density_g_cm3": 8.968, "optical_permittivity_zz": 4.151, "gap_ev": {"r2scan": 4.585, "hse06": 5.669, "dielectric_dependent_pbe0": 6.345, "dielectric_dependent_pbe0_with_vibrations": 6.189}, "cations": {"Dy": {"anions_around": 7.25, "median_bond_angstrom": 2.359}, "Hf": {"anions_around": 6.29, "median_bond_angstrom": 2.098}}, "largest_force_left_ev_angstrom": 0.047, "structure_from_learned_potential": {"lattice_angstrom": [[11.055, 0.0, 0.0], [0.0, 11.055, 0.0], [0.0, 0.0, 11.055]], "sites_fractional": [["O", 0.8133, 0.4271, 0.6546], ["O", 0.2734, 0.0855, 0.7933], ["O", 0.2569, 0.7345, 0.471], ["Hf", 0.8388, 0.8568, 0.2668], ["O", 0.7207, 0.4771, 0.3523], ["O", 0.4965, 0.4256, 0.2391], ["Hf", 0.3654, 0.7808, 0.3129], ["O", 0.1191, 0.4462, 0.5495], ["O", 0.5549, 0.0309, 0.0249], ["Hf", 0.8328, 0.6109, 0.6871], ["O", 0.8169, 0.4398, 0.9512], ["O", 0.9208, 0.5887, 0.5188], ["O", 0.3981, 0.236, 0.9276], ["Dy", 0.8276, 0.6521, 0.9945], ["O", 0.2437, 0.2856, 0.3102], ["Hf", 0.5184, 0.5294, 0.5814], ["O", 0.672, 0.5632, 0.0774], ["Hf", 0.1982, 0.0064, 0.6425], ["O", 0.2268, 0.0749, 0.4665], ["Hf", 0.8008, 0.9376, 0.8567], ["Hf", 0.5722, 0.8651, 0.1183], ["O", 0.1834, 0.8565, 0.7502], ["Hf", 0.081, 0.7361, 0.84], ["O", 0.4702, 0.4917, 0.978], ["O", 0.8895, 0.7177, 0.1663], ["Hf", 0.5037, 0.0093, 0.5479], ["O", 0.5238, 0.4484, 0.7488], ["O", 0.1019, 0.5428, 0.3094], ["O", 0.963, 0.5857, 0.8332], ["O", 0.883, 0.0055, 0.3933], ["Hf", 0.5427, 0.2826, 0.3469], ["O", 0.2644, 0.632, 0.8206], ["Hf", 0.0962, 0.6303, 0.4709], ["O", 0.6976, 0.8121, 0.9807], ["Hf", 0.4273, 0.3439, 0.0794], ["O", 0.0391, 0.7697, 0.3529], ["O", 0.2949, 0.3164, 0.6875], ["Hf", 0.8107, 0.2427, 0.7131], ["Dy", 0.3647, 0.0342, 0.9731], ["O", 0.072, 0.0851, 0.9288], ["Dy", 0.3319, 0.6389, 0.024], ["Hf", 0.0725, 0.6862, 0.1798], ["Hf", 0.8727, 0.1799, 0.3361], ["Hf", 0.8565, 0.9286, 0.5684], ["O", 0.2524, 0.6899, 0.2049], ["Hf", 0.1374, 0.2107, 0.8168], ["O", 0.4766, 0.7028, 0.1709], ["O", 0.838, 0.0526, 0.706], ["Hf", 0.8447, 0.43, 0.4675], ["Hf", 0.2113, 0.4838, 0.7042], ["Hf", 0.5731, 0.7628, 0.8359], ["Hf", 0.6393, 0.441, 0.9148], ["O", 0.0579, 0.2904, 0.0755], ["O", 0.4286, 0.9393, 0.2041], ["O", 0.5104, 0.6303, 0.4097], ["O", 0.4635, 0.1266, 0.4139], ["O", 0.8174, 0.7944, 0.4393], ["O", 0.046, 0.9319, 0.5534], ["O", 0.9517, 0.2751, 0.8192], ["O", 0.8597, 0.7941, 0.69], ["O", 0.7901, 0.0819, 0.9533], ["O", 0.6949, 0.211, 0.2885], ["O", 0.4847, 0.7138, 0.684], ["O", 0.3408, 0.5544, 0.5985], ["O", 0.1492, 0.3943, 0.8552], ["O", 0.6143, 0.3035, 0.0426], ["Hf", 0.3235, 0.0893, 0.2836], ["O", 0.7142, 0.9686, 0.1887], ["O", 0.0929, 0.1631, 0.6509], ["O", 0.2412, 0.9188, 0.3046], ["O", 0.2345, 0.0919, 0.1186], ["O", 0.1411, 0.7273, 0.008], ["O", 0.6631, 0.2817, 0.8049], ["O", 0.5168, 0.135, 0.6707], ["O", 0.969, 0.341, 0.3598], ["O", 0.361, 0.9208, 0.6209], ["O", 0.6394, 0.9081, 0.7752], ["O", 0.6704, 0.758, 0.2712], ["O", 0.6703, 0.9382, 0.5385], ["O", 0.2726, 0.4432, 0.1042], ["O", 0.4496, 0.1991, 0.1972], ["Hf", 0.1362, 0.3936, 0.2067], ["Hf", 0.0825, 0.9567, 0.3726], ["O", 0.486, 0.8646, 0.427], ["O", 0.6986, 0.6177, 0.827], ["O", 0.0595, 0.1318, 0.3093], ["O", 0.8736, 0.1609, 0.1558], ["Hf", 0.3055, 0.7391, 0.6526], ["O", 0.6808, 0.6272, 0.5783], ["Hf", 0.4591, 0.2741, 0.7567], ["Hf", 0.9896, 0.4132, 0.9489], ["Hf", 0.6916, 0.1387, 0.0913], ["Dy", 0.1402, 0.2628, 0.477], ["O", 0.5332, 0.3681, 0.5055], ["O", 0.1208, 0.6551, 0.6546], ["O", 0.0256, 0.5272, 0.0891], ["O", 0.4445, 0.8152, 0.956], ["Hf", 0.0438, 0.0966, 0.1028], ["O", 0.0029, 0.9341, 0.1901], ["O", 0.825, 0.2423, 0.5174], ["Hf", 0.6373, 0.765, 0.4581], ["Hf", 0.6047, 0.5735, 0.2404], ["O", 0.9357, 0.8249, 0.9104]]}, "structure_after_r2scan": {"lattice_angstrom": [[11.242, 0.248, -0.156], [0.248, 11.057, 0.241], [-0.156, 0.241, 10.843]], "sites_fractional": [["O", 0.8189, 0.4248, 0.6523], ["O", 0.2679, 0.0793, 0.8103], ["O", 0.2443, 0.747, 0.471], ["Hf", 0.8468, 0.8544, 0.267], ["O", 0.7268, 0.4837, 0.3522], ["O", 0.5028, 0.4203, 0.2421], ["Hf", 0.3674, 0.7847, 0.3099], ["O", 0.1255, 0.4453, 0.5506], ["O", 0.5611, 0.0341, 0.0208], ["Hf", 0.828, 0.6066, 0.6812], ["O", 0.8142, 0.4381, 0.9541], ["O", 0.9253, 0.5849, 0.516], ["O", 0.3998, 0.2411, 0.9306], ["Dy", 0.8234, 0.6479, 0.9951], ["O", 0.2415, 0.2807, 0.3142], ["Hf", 0.5149, 0.5318, 0.5762], ["O", 0.6711, 0.5647, 0.0757], ["Hf", 0.2018, 0.0059, 0.6543], ["O", 0.2379, 0.0793, 0.482], ["Hf", 0.7765, 0.9446, 0.8581], ["Hf", 0.5746, 0.8637, 0.1167], ["O", 0.179, 0.8485, 0.7529], ["Hf", 0.0514, 0.7454, 0.8214], ["O", 0.4714, 0.5006, 0.9838], ["O", 0.8929, 0.7234, 0.159], ["Hf", 0.5091, 0.9947, 0.5714], ["O", 0.5206, 0.4517, 0.7512], ["O", 0.1167, 0.5481, 0.3058], ["O", 0.9535, 0.5849, 0.8344], ["O", 0.8848, 0.0031, 0.3886], ["Hf", 0.5461, 0.2706, 0.3559], ["O", 0.2883, 0.6179, 0.8144], ["Hf", 0.0988, 0.6263, 0.4736], ["O", 0.6878, 0.8113, 0.9732], ["Hf", 0.4263, 0.3494, 0.0799], ["O", 0.0323, 0.769, 0.3521], ["O", 0.3059, 0.3132, 0.6857], ["Hf", 0.8133, 0.2404, 0.7157], ["Dy", 0.3687, 0.0394, 0.991], ["O", 0.0647, 0.078, 0.934], ["Dy", 0.3288, 0.6482, 0.0168], ["Hf", 0.0726, 0.6874, 0.1702], ["Hf", 0.8789, 0.1818, 0.3355], ["Hf", 0.8593, 0.9261, 0.5639], ["O", 0.2467, 0.7166, 0.1939], ["Hf", 0.1325, 0.2063, 0.8274], ["O", 0.4735, 0.7042, 0.1679], ["O", 0.8263, 0.0464, 0.7019], ["Hf", 0.8557, 0.4302, 0.4643], ["Hf", 0.2252, 0.4782, 0.7071], ["Hf", 0.5634, 0.7619, 0.8308], ["Hf", 0.6376, 0.4444, 0.9169], ["O", 0.0616, 0.2913, 0.0751], ["O", 0.4284, 0.9376, 0.1949], ["O", 0.507, 0.6366, 0.4019], ["O", 0.4693, 0.1195, 0.4267], ["O", 0.8173, 0.7929, 0.4399], ["O", 0.0467, 0.9411, 0.5587], ["O", 0.9491, 0.2735, 0.8256], ["O", 0.8864, 0.7807, 0.6821], ["O", 0.783, 0.0896, 0.946], ["O", 0.6976, 0.2056, 0.291], ["O", 0.4838, 0.705, 0.6779], ["O", 0.3389, 0.5557, 0.5838], ["O", 0.1424, 0.3914, 0.8488], ["O", 0.6109, 0.3033, 0.0416], ["Hf", 0.3225, 0.0995, 0.2985], ["O", 0.7172, 0.9654, 0.1853], ["O", 0.0914, 0.1643, 0.6588], ["O", 0.2487, 0.9319, 0.3112], ["O", 0.2344, 0.1019, 0.1249], ["O", 0.1256, 0.7128, 0.9886], ["O", 0.6681, 0.2853, 0.8009], ["O", 0.5176, 0.1306, 0.6793], ["O", 0.9763, 0.344, 0.3532], ["O", 0.3637, 0.9146, 0.6419], ["O", 0.6218, 0.9067, 0.7557], ["O", 0.6718, 0.7558, 0.2639], ["O", 0.674, 0.9344, 0.5293], ["O", 0.271, 0.4493, 0.1049], ["O", 0.4473, 0.2012, 0.2041], ["Hf", 0.1355, 0.3975, 0.2039], ["Hf", 0.0893, 0.9453, 0.3771], ["O", 0.4798, 0.8653, 0.4352], ["O", 0.6967, 0.6209, 0.8224], ["O", 0.0609, 0.1256, 0.3189], ["O", 0.8748, 0.1636, 0.1524], ["Hf", 0.3029, 0.735, 0.6558], ["O", 0.6777, 0.6281, 0.5726], ["Hf", 0.4692, 0.2737, 0.76], ["Hf", 0.9852, 0.4161, 0.9433], ["Hf", 0.6943, 0.1378, 0.0929], ["Dy", 0.1394, 0.2614, 0.4834], ["O", 0.5386, 0.3673, 0.5082], ["O", 0.1216, 0.6503, 0.6593], ["O", 0.0177, 0.5257, 0.0902], ["O", 0.441, 0.8204, 0.9505], ["Hf", 0.0486, 0.0987, 0.1085], ["O", 0.0086, 0.9339, 0.1904], ["O", 0.8372, 0.2426, 0.5157], ["Hf", 0.638, 0.7685, 0.4486], ["Hf", 0.5989, 0.5695, 0.2378], ["O", 0.9157, 0.8327, 0.9057]]}, "run_times": ["r²SCAN and HSE06 on the channel's crystal in our DFT code (8 atoms): 8 s on 16 vCPUs (Intel Xeon).", "melt, quench and vibrations of the glass with PET-MAD, 6 runs (103 atoms): 875 to 1,876 s each on 4 vCPUs (AMD EPYC, Intel Xeon).", "r²SCAN relaxation of the glass in our DFT code, 6 runs (103 atoms): 170 to 494 s each on 16 vCPUs (AMD EPYC, Intel Xeon).", "levels of the glass in our DFT code, once with HSE06 and twice with dielectric-dependent PBE0, 6 runs (103 atoms): 437 to 1,045 s each on 16 vCPUs (AMD EPYC, Intel Xeon).", "melt and quench of the insulator on the channel with PET-MAD, 10 runs (283 atoms): 906 to 2,776 s each on 16 vCPUs (AMD EPYC, Intel Xeon).", "r²SCAN relaxation of the stack in our DFT code, 10 runs (379 atoms): 238 to 1,894 s each on 16 vCPUs (AMD EPYC, Intel Xeon)."]}